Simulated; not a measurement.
{"formula": "RaSi7P10", "space_group": "P1", "property": "relaxed structure and formation energy", "method": {"name": "r²SCAN", "program": "dft", "known_error": "On compounds other than oxides and halides in our tests, it missed measured formation enthalpies by 0.06 eV per atom and volumes by 1.6% on average."}, "notes": ["A learned potential took the relaxation's first steps, and DFT finished it. No distortion of lower symmetry was looked for, except any that an order of spins or orbitals brings, so the crystal may be unstable against one.", "The values with spin–orbit coupling rest on a further run, with no atom moved. All the others leave it out.", "The hull is built from a list of measured and predicted phases of these elements, in the same method. Most of those were relaxed by a learned potential and then loosely by DFT, which in a few left the potential's cell as it was.", "A label such as Si1 counts that element's sites, in the structure's order.", "The formation energy is relative to bcc Ra, diamond Si and black P (measured enthalpies usually start from red P or else from white P, which lies higher).", "Our list of phases has no other structure of this formula, so none was compared.", "Nearly all the compounds of Ra from which the hull is built are copies of like elements' compounds, so a missing competing phase is likelier than usual.", "Radium has no stable isotope, so this crystal is radioactive."], "values": {"formation_energy_eV_per_atom": -0.362, "energy_above_hull_meV_per_atom": 0, "cohesive_energy_eV_per_atom": 4.14, "band_gap_eV": 1.07, "gap_is_direct": false, "least_direct_gap_eV": 1.16, "density_g_per_cm3": 3.23, "volume_Å3_per_atom": 20.93, "magnetic_order": "none", "formation_energy_with_spin_orbit_eV_per_atom": -0.362, "band_gap_with_spin_orbit_eV": 1.07, "least_direct_gap_with_spin_orbit_eV": 1.17, "dimensions_of_bonding": 3, "is_polar": true, "nearest_neighbours_Å": {"Si–P": 2.19, "Ra–P": 3.46}, "neighbours": {"Ra": "12 P at 3.46 to 3.78 Å [RaP₁₂ cuboctahedron]", "Si1, Si2, Si3, Si4, Si5, Si6 and Si7": "4 P at 2.19 to 2.31 Å [SiP₄ tetrahedron, angles 100 to 124°]", "P1, P2, P3, P7, P8, P9 and P10": "3 Si at 2.25 to 2.31 Å and 1 Ra at 3.50 to 3.78 Å", "P4": "3 Si (2 at 2.24 and 1 at 2.26 Å) and 1 Ra at 3.48 Å", "P5 and P6": "2 Si at 2.19 to 2.20 Å (103 to 104° apart) and 2 Ra at 3.46 to 3.60 Å"}, "shortest_distances_of_other_pairs_Å": {"Si–Si": 3.43}, "lowest_mixture_of_other_formulas": [{"formula": "SiP", "space_group": "Cmc2_1", "share_of_atoms": 0.727, "formation_energy_eV_per_atom": -0.182, "structure_is_from": "the Materials Project"}, {"formula": "Ra3P14", "space_group": "P2_1/c", "share_of_atoms": 0.172, "formation_energy_eV_per_atom": -0.596, "structure_is_by_analogy": true}, {"formula": "RaSiP2", "space_group": "C2/c", "share_of_atoms": 0.101, "formation_energy_eV_per_atom": -0.809, "structure_is_by_analogy": true}], "energy_above_that_mixture_meV_per_atom": -46}, "structure": {"cell": {"a": 6.238, "b": 8.198, "c": 8.234, "alpha": 106.83, "beta": 98.68, "gamma": 105.33}, "sites": [["Ra", "1a", -0.0109, -0.0012, -0.0034], ["Si", "1a", 0.0329, 0.8234, 0.4453], ["Si", "1a", 0.2283, 0.5846, 0.0857], ["Si", "1a", 0.4059, 0.2982, 0.7364], ["Si", "1a", 0.4786, 0.6421, 0.5205], ["Si", "1a", 0.5609, 0.01, 0.3611], ["Si", "1a", 0.6576, 0.3827, 0.1703], ["Si", "1a", 0.9377, 0.4638, 0.6165], ["P", "1a", 0.0939, 0.3579, 0.815], ["P", "1a", 0.1999, 0.7242, 0.6416], ["P", "1a", 0.271, 0.0898, 0.4563], ["P", "1a", 0.3467, 0.4333, 0.2516], ["P", "1a", 0.4431, 0.8426, 0.0831], ["P", "1a", 0.5376, 0.1706, 0.911], ["P", "1a", 0.6561, 0.5514, 0.7212], ["P", "1a", 0.747, 0.905, 0.5531], ["P", "1a", 0.8253, 0.2541, 0.3469], ["P", "1a", 0.9111, 0.6366, 0.1644]], "relaxed_in": "r²SCAN", "before_relaxation": {"source": "a guess, made by putting other elements into another crystal's structure, with its cell estimated from like compounds, by learned potentials and a fit to DFT's volumes", "space_group": "P1", "cell": {"a": 6.256, "b": 8.219, "c": 8.25, "alpha": 106.91, "beta": 98.51, "gamma": 105.33}, "sites": [["Ra", "1a", 0, 0, 0], ["Si", "1a", 0.0323, 0.8232, 0.4448], ["Si", "1a", 0.2301, 0.5839, 0.087], ["Si", "1a", 0.4042, 0.2982, 0.7349], ["Si", "1a", 0.4791, 0.6434, 0.5219], ["Si", "1a", 0.5634, 0.0098, 0.36], ["Si", "1a", 0.6594, 0.3827, 0.1703], ["Si", "1a", 0.9357, 0.4645, 0.6179], ["P", "1a", 0.0937, 0.3588, 0.8153], ["P", "1a", 0.1984, 0.7234, 0.6408], ["P", "1a", 0.2731, 0.0895, 0.4564], ["P", "1a", 0.3509, 0.4349, 0.2536], ["P", "1a", 0.4499, 0.8394, 0.0825], ["P", "1a", 0.5374, 0.1711, 0.9095], ["P", "1a", 0.6527, 0.5503, 0.7216], ["P", "1a", 0.7463, 0.9056, 0.5522], ["P", "1a", 0.8253, 0.2562, 0.3484], ["P", "1a", 0.9122, 0.6357, 0.1644]]}}, "notes_on_the_results": {"notes": ["Through its 12 P, Ra shares edges with 2 Ra and 11 Si, and corners with 10 Si. Through its 4 P, each Si shares edges with 1 to 2 Ra, and corners with 0 to 3 Ra and 7 to 8 Si (Si–P–Si 102 to 113°).", "The relaxed crystal is itself among the listed phases, one built by analogy with a form of BaSi₇P₁₀.", "No moments survive from a start with parallel spins.", "The band gap is indirect, from the zone-boundary point k = (0.5, −0.5, 0.5) to the zone-boundary point k = (0, 0, 0.5). The least direct gap lies at the zone-boundary point k = (0.5, −0.5, 0.5). Here k is in the reciprocal axes of the conventional cell.", "At its size, the gap in r²SCAN is typically 20 to 40% too narrow, by our tests, and can be under half the real one."]}, "run_times": {"relaxation_and_ground_state": ["The learned potential PET-MAD, first guess at the structure, which DFT may not use (18 atoms): 8 s on 4 vCPUs (AMD EPYC).", "r²SCAN single point, 2 runs (18 atoms): 37 s (120 k-points) and 50 s (36 k-points, spin-polarised) on 16 vCPUs (Intel Xeon).", "r²SCAN single point (18 atoms, 16 k-points): 30 s on 4 vCPUs (Intel Xeon).", "r²SCAN relaxation (18 atoms, 36 k-points, 6 steps): 61 s on 16 vCPUs (Intel Xeon).", "r²SCAN single point with band energies, 2 runs (18 atoms, 36 k-points): 25 s (bands at 74 k-points) and 73 s (bands at 145 k-points) on 16 vCPUs (Intel Xeon).", "r²SCAN+SOC single point with band energies (18 atoms, 16 k-points, bands at 11 k-points): 62 s on 16 vCPUs (Intel Xeon).", "Together these used 85 vCPU-minutes."]}}